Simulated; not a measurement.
{"formula": "NaCu2VSe4", "space_group": "P-42m", "property": "refractive index and optical absorption", "method": {"name": "r²SCAN+rVV10 by independent particles, moved to HSE06's gap, without excitons, local fields, phonons or spin–orbit coupling", "program": "dft", "known_error": "In our tests on 54 crystals with direct gaps over 1.2 eV, it missed the refractive index measured below the gap by 3% on average, while Abbe numbers were about a quarter too high, and absorption near the edge was often only half the measured."}, "notes": ["The onsets share the error of HSE06's gap. In our tests on nine compounds of Cu with an early transition metal, HSE06 was usually too wide, by 0.3 eV on average, and in two such oxides of Ag it was within 0.25.", "The remaining notes are on the crystal's structure and ground state.", "r²SCAN+rVV10 puts Cu's and Ag's filled d levels too high, so such a compound's gap is typically 0.6 to 1.1 eV too narrow, and can close."], "caution": "Some of these results are doubtful; see the notes after them.", "structure": {"cell": {"a": 5.522, "c": 7.01}, "sites": [["Na", "1a", 0, 0, 0], ["Cu", "2f", 0.5, 0, 0.5], ["V", "1c", 0, 0, 0.5], ["Se", "4n", 0.2426, 0.2426, 0.3061]], "relaxed_in": "r²SCAN+rVV10", "starting_structure": "a calculated one, made by putting other elements into a structure from the Materials Project or the Crystallography Open Database and relaxing it with the learned potential PET-OMat"}, "values": {"refractive_index_at_long_wavelengths": 2.45, "electronic_permittivity": 6.0, "refractive_index_at_589_nm": 2.91, "refractive_index_at_589_nm_by_polarisation": {"across c": 3.08, "along c": 2.54}, "birefringence_at_long_wavelengths": 0.308, "birefringence_at_589_nm": 0.543, "abbe_number": null, "onset_of_direct_absorption_at_1_per_μm_eV": 2.25, "onset_above_band_gap_eV": 0.62, "onset_of_direct_absorption_at_10_per_μm_eV": 2.44, "direct_absorption_at_589_nm_per_μm": 0.025, "efficiency_of_an_ideal_solar_cell_0.5_μm_thick_by_direct_absorption_percent": 12.1}, "ground_state": {"method": "r²SCAN+rVV10", "program": "dft", "energy_above_hull_meV_per_atom": 40, "magnetic_order": "none"}, "notes_on_the_results": {"notes": ["Every transition is moved up by 0.78 eV, which makes the least direct gap 1.86 eV, as in HSE06. The band gap in HSE06 is 1.63 eV, and without phonons nothing is absorbed between the two.", "The transition across r²SCAN+rVV10's least direct gap, at M, is forbidden or nearly so: its Kane energy 2|p|²/m is under 0.01 eV. No transition at that point up to 3.0 eV higher has a mean Kane energy of 1 eV.", "Direct absorption that is under 1 per μm, but can still matter in a thick piece, begins at the least direct gap of 1.86 eV.", "The polarisations' onsets lie close together: their spread, from where one reaches 1 per μm to where all do, is 0.07 eV.", "Up to 9 eV, the mean ε₂, smoothed by 0.1 eV, has peaks of 6.2 at 3.0 eV, 6.4 at 3.9 eV, 6.1 at 5.8 eV and 4.5 at 6.7 eV.", "Light of 589 nm lies above the direct gap, so the index there is the real part of a complex one, which we haven't tested and which can change fast with the wavelength. The mean index rises by 0.6735 from 656 to 486 nm, for an Abbe number of 2.8, which doesn't count, since the crystal absorbs at or near those wavelengths.", "Sunlight (AM1.5G) offers 24.6 mA/cm² above the band gap of 1.63 eV, of which a film 500 nm thick on a mirror, with no reflection at its front, absorbs 10.0 by direct transitions. With only the radiative loss of a perfect absorber with that gap, a film's efficiency would be 12.1%."]}, "run_times": {"this_property": ["HSE06 single point (8 atoms, 64 k-points): 11 s on 16 vCPUs (AMD EPYC).", "r²SCAN+rVV10 single point with independent-particle optics (8 atoms, 150 k-points, 75-point k-mesh for the optics, 106 bands, k·p interpolation between the k-points): 68 s on 4 vCPUs (Intel Xeon).", "r²SCAN+rVV10 single point with independent-particle optics (8 atoms, 150 k-points, 1 k-point for the optics, 18 empty bands): 48 s on 4 vCPUs (Intel Xeon).", "Together these used 11 vCPU-minutes."]}}